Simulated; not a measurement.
{"formula": "TaRh5Ga4", "space_group": "P4/mmm", "property": "optical response and colour of a metal", "method": {"name": "r²SCAN", "program": "dft", "known_error": "In our tests on 21 metals, its reflectance near 633 nm missed the measured one by 4 percentage points in the median, but by 19 to 28 in copper, TiN and AuAl₂, and in an earlier test by 38 in VN."}, "notes": ["The spectrum is that of independent particles, without local fields or spin–orbit coupling. The free electrons' damping isn't calculated, but taken as 0.1 eV. The transitions between bands are smeared by 0.1 eV, and their lifetimes, which would smooth peaks and dips, are left out.", "A reflectance is a flat surface's at normal incidence, and the colour is that of its mirror reflection in daylight. They and ε are means over polarisations. The film is free-standing and has that mean ε, and the sunlight is AM1.5G. The sphere is far smaller than the wavelength, and a value for a range is a mean over photon energy.", "The lowest plasmon is taken as the first energy at which ε₁ rises through zero with an ε₂ under 2, or under 5 if that zero is sharp. The strongest peak of energy loss can lie far higher. Over 8 eV ε₁ often grazes zero, so the plasmon can be many eV wide, and another zero could have counted. Its energy hasn't been tested against measurement."], "values": {"unscreened_plasma_energy_of_free_electrons_eV": 4.56, "least_unscreened_plasma_energy_over_polarisations_eV": 4.05, "polarisation_of_plasmon_and_onset": "across c", "lowest_plasmon_eV": 20.46, "interband_onset_eV": null, "reflectance_percent": {"450 nm": 46, "550 nm": 49, "633 nm": 51, "650 nm": 52}, "permittivity_at_633_nm": {"ε1": 2.6, "ε2": 18}, "interband_ε2": {"0.5 eV": 37, "0.75 eV": 27, "1 eV": 26, "1.25 eV": 29, "1.5 eV": 27, "2 eV": 18, "3 eV": 15, "5 eV": 7.1}, "colour_CIELAB": {"L*": 76, "a*": 0, "b*": 3, "C*": 3}, "sunlight_absorbed_by_an_opaque_piece_percent": 45, "daylight_through_a_10_nm_film_percent": 25, "width_of_hyperbolic_range_eV": 0.0, "absorption_of_a_small_sphere_in_water_um2_per_um3": {"400 to 700 nm": 15, "700 to 1350 nm": 5.2}, "mean_interband_ε2_from_800_to_2500_nm": 28}, "structure": {"cell": {"a": 2.94, "c": 16.09}, "sites": [["Ta", "1a", 0, 0, 0], ["Rh", "1d", 0.5, 0.5, 0.5], ["Rh", "2h", 0.5, 0.5, 0.118], ["Rh", "2h", 0.5, 0.5, 0.3106], ["Ga", "2g", 0, 0, 0.2113], ["Ga", "2g", 0, 0, 0.4043]], "relaxed_in": "r²SCAN", "starting_structure": "a calculated one from the Alexandria database"}, "ground_state": {"method": "r²SCAN", "program": "dft", "energy_above_hull_meV_per_atom": 16, "magnetic_order": "none"}, "notes_on_the_results": {"notes": ["The free electrons' plasma energy is 4.56 eV (4.8 across c and 4.1 along c). The plasmon is given for light polarised across c, where the crystal conducts best. That polarisation's ε₁ first rises through zero at 0.96 eV, but with an ε₂ of 23 that is too damped to count as a plasmon. The lowest zero that is sharp, or has little loss, is the plasmon at 20.46 eV.", "Up to 8 eV, the mean ε₂ of the transitions between bands has local peaks of 30 at 1.3 eV and 10 at 6.4 eV. For light polarised across c, the ε₂ of the transitions between bands is already over 1 at 0.3 eV, the lowest energy that is looked at, so no onset is given. A clear window, in which it stays under 1 just above the plasmon, is looked for only where the plasmon lies under 5 eV.", "At 633 nm, by axis, ε is 5.4 + 20i across c and −3.1 + 14i along c. Depending on the polarisation, it reflects 50% across c and 53% along c, a contrast of 3 points.", "Between 0.5 and 5 eV, a small sphere of it in water absorbs with its most prominent peak at 4.96 eV, where its cross-section for each volume is 56 μm² per μm³ and ε is 0.18 + 6.8i for the polarisation that absorbs most. The sphere's plasmon needs ε₁ near −3.5 and a small ε₂.", "From 1.29 eV to 2.13 eV, ε₁ is negative for one polarisation and positive for another, and that is the widest of several such stretches. But to count as hyperbolic it has to be larger in size than ε₂ in both, and no such range is 0.05 eV wide. Within that stretch it comes nearest at 1.92 eV, where ε is 5.5 + 20i across c and −4.1 + 14i along c."]}, "run_times": {"this_property": ["r²SCAN single point with independent-particle optics (10 atoms, 484 k-points, 242-point k-mesh for the optics, 151 bands, k·p interpolation between the k-points): 1.9 min on 4 vCPUs (AMD EPYC)."]}}